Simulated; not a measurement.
{"formula": "SbF3", "space_group": "P4/nmm", "property": "band gap under pressure", "method": {"name": "r²SCAN+rVV10, from cells of slightly less and more volume with the shape and atoms relaxed, at 0 K", "program": "dft", "known_error": "In our tests of r²SCAN on nine mostly stiff crystals without moments, the gap's dE/d ln V was on average 1.0 eV from the measured one and its dE/dP 7 meV per GPa, though a soft crystal's error per GPa can be many times that."}, "notes": ["Its molecules, chains or layers are only weakly bound to one another, so the modulus, and any slope per GPa, is rough.", "The slopes leave out spin–orbit coupling, which can change them.", "The remaining notes are on the crystal's structure and ground state.", "The gap of a halide in r²SCAN+rVV10 is typically 25 to 35% too narrow, by our tests.", "With spin–orbit coupling a gap in r²SCAN+rVV10 is usually too narrow, so it needn't be nearer the real one than the gap without."], "caution": "Some of these results are doubtful; see the notes after them.", "values": {"gap_slope_with_pressure_meV_per_GPa": -115, "gap_slope_with_log_volume_eV": 2.12, "least_direct_gap_slope_with_log_volume_eV": 2.12, "hydrostatic_bulk_modulus_GPa": 18.5}, "structure": {"origin_choice": 2, "cell": {"a": 5.998, "c": 4.981}, "sites": [["Sb", "2c", 0.25, 0.25, 0.0684], ["F", "2c", 0.25, 0.25, 0.6859], ["F", "4d", 0, 0, 0]], "relaxed_in": "r²SCAN+rVV10", "starting_structure": "a calculated one from the Open Quantum Materials Database"}, "ground_state": {"method": "r²SCAN+rVV10", "program": "dft", "energy_above_hull_meV_per_atom": 94, "band_gap_eV": 3.95, "band_gap_with_spin_orbit_eV": 3.58, "magnetic_order": "none"}, "notes_on_the_results": {"notes": ["With 2% less and more volume (steps of 0.02 in ln V), and the shape and atoms relaxed, the pressure changes by +0.42 and −0.32 GPa, which is a bulk modulus of 18.5 GPa. Each 1% of volume changes a by 0.12% and c by 0.76%.", "The r²SCAN+rVV10 gap changes by −47 meV when squeezed and by +38 meV when stretched, so dE/d ln V is 2.12 eV and dE/dP is −115.0 meV per GPa.", "The gap stays direct, so the least direct gap has nearly the same slope.", "In this method a strain lowers the structure's energy, so it is mechanically unstable, and these results are for it with its symmetry kept.", "The remaining notes are on the crystal's structure and ground state.", "The crystal lies 94 meV per atom above another structure of this formula, a measured one (COD 1527327) in space group Ama2."]}, "run_times": {"this_property": ["r²SCAN+rVV10 relaxation in a fixed cell, 7 runs (8 atoms, 200 k-points): from 3 s (1 step) to 9 s (4 steps) on 16 vCPUs, summing to 43 s.", "r²SCAN+rVV10 single point with band energies, 3 runs (8 atoms, 48 k-points, bands at 27 k-points): 11 s each on 4 vCPUs (Intel Xeon), summing to 33 s.", "Together these used 14 vCPU-minutes."]}}